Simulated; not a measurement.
{"material": "amorphous Ca₀.₈Si₀.₂O₁.₂ on monolayer WSe₂", "family": "amorphous insulators on monolayer channels", "design": {"channel": "WSe2", "host": "Ca", "guest": "Si", "share": 0.2, "nitrogen": 0}, "what": "band alignment of amorphous Ca₀.₈Si₀.₂O₁.₂ and monolayer WSe₂, as the mean of 11 stacks", "method": "A stack is periodic, with one perfect trigonal prismatic sheet of 12 formula units between the two faces of a film of the insulator. The film was melted and quenched alone by the learned potential PET-MAD, with every mass set to 25 u, and four hydrogens on each face, which extra anions balance (two H₂O in an oxide). Restraints kept it within 21 Å, the anions apart, and each hydrogen on an anion near its face. That potential, with D3's dispersion, laid the sheet on the film and set the stack's height. Then r²SCAN+rVV10 relaxed its atoms for up to about eight steps at Γ, and r²SCAN at one other k-point lined up the sheet and the film's middle by the potentials at their atoms. The insulator's edges are medians over 6 cells of the glass alone, which PET-MAD quenched and r²SCAN relaxed. They are from PBE0 with 1/ε∞ of exact exchange, in one snapshot of PET-MAD's zero-point and 300 K vibrations. The sheet is cut from the 2H crystal, as r²SCAN+rVV10 relaxes that. Its edges are the free sheet's in HSE06, each moved as spin–orbit coupling moves r²SCAN's. The code is our DFT code, but for the crystal, the spin–orbit shifts and the glass's ε∞, which are VASP's. VASP is version 6.6.1, in our patched build r9 for the channel, and our patched build r10 for the permittivity. Stacks and cells of the glass are tested by their structures, with limits of our own, and those that fail are left out of the means. A stack fails if its film flew apart in the melt, if its film is polarised, if it holds a molecule of N₂, or if it partly crystallised. A cell of the glass fails for either of the last two reasons, and also counts as partly crystallised if neighbouring cations' bond-order vectors q₆ overlap by over 0.5 on average. One with a bond between two anions is also run in r²SCAN on 2×2×2 k-points, and fails unless it has a gap of at least 0.5 eV there. Any that fail several tests are counted under only one. The method's own check against measurements was made without these tests. A film counts as polarised if its ions' formal charges, such as −2 for O, add up to a dipole of over 15 e Å, or if its potential varies by over 1 eV with depth. That potential is r²SCAN's at the atoms, less the bulk glass's, averaged over each of six layers 3 Å deep, and without the part that the two surfaces share in the median of this design's films. PET-MAD gives forces in two ways, as the gradient of its energy and by a quicker direct prediction, which needn't agree with it. The glass alone was quenched with the gradient. The stacks, and the glasses in the method's own check against measurements, were quenched with the direct forces. The optical permittivity is from r²SCAN in VASP.", "check_against_measurements": {"summary": "This method failed its check, against 20 barriers for holes by photoemission on MoS₂ and WS₂ of one or more layers. A change of insulator was 1.31 eV off (root mean square), where 0.5 was allowed and predicting no change gives 1.28. The values were 1.0 eV off, and the worst, one each of TiO₂ and ZnO, 2.5 eV. Three changes of channel on silica were 0.95 eV off, against 0.57. Six conduction edges by internal photoemission were from 0.4 eV too low to 1.4 eV too high. These figures are from before hydrogen was tethered to the anions in the melt. The channel's gap, which the barrier for electrons subtracts, is unchecked, as are the density, the permittivity and the bonds.", "properties": {}}, "caveats": ["A stack has a gap if r²SCAN gives it over 0.3 eV at its one k-point. The others are averaged in, and the mean is unsound if they are the majority.", "By our own rule, a cell is partly crystallised if its cations' strongest Bragg peak is over half a perfect crystal's. Glassy ones have 0.15 to 0.4 of it, and some lie between.", "The hybrid's gaps of these glasses can miss those of real films by about 2 eV either way. Silica's is 9.9 eV against a measured 8.9 (Afanas'ev and Stesmans, 2000).", "The quick quench leaves defects in some films, such as molecules of water, or silicon with under four anions."], "caution": "Some of these results are doubtful; see the notes after them.", "percent_of_stacks_with_a_gap": 100.0, "channel_gap_ev": 1.763, "values": {"electron_barrier_ev": 3.04, "hole_barrier_ev": 1.13, "insulator_gap_ev": 5.932, "density_g_cm3": 2.894, "optical_permittivity": 2.987}, "standard_errors_of_sampling": {"electron_barrier_ev": 0.144, "hole_barrier_ev": 0.128, "insulator_gap_ev": 0.136, "density_g_cm3": 0.031, "optical_permittivity": 0.02}, "standard_deviation_between_stacks_ev": 0.354, "with_the_glass_edges_from": {"r2scan": {"electron_barrier_ev": 2.304, "hole_barrier_ev": -0.329}, "hse06": {"electron_barrier_ev": 2.568, "hole_barrier_ev": 0.383}, "dielectric_dependent_pbe0_at_rest": {"electron_barrier_ev": 3.155, "hole_barrier_ev": 1.286}}, "tests_of_the_structures": {"stacks": {"calculated": 16, "passed": 11, "polarised": 5}, "cells_of_the_glass": {"calculated": 6, "passed": 6}}, "estimate_for_four_sheets": {"how": "No such stack was calculated. Four free sheets' edges are placed by the potentials at their outermost sheet's atoms, in the monolayer's line-up. They are from a 6×6 k-mesh, which can widen the gap by about 0.1 eV.", "electron_barrier_ev": 3.156, "hole_barrier_ev": 1.187, "channel_gap_ev": 1.59}, "definitions": "The barrier for holes is the channel's valence edge less the insulator's, and that for electrons is the insulator's conduction edge less the channel's. By our own rule, the glass's valence edge passes over one filled level for every 20 anions, which in oxides usually puts it 0.2 to 0.7 eV under the highest, and with nitrogen can put it further. Its conduction edge passes over up to as many empty levels that are spread over fewer than ten atoms.", "notes_on_the_results": {"caveats": ["The barriers rest on the dipoles of the film's faces, which the potential and the assumed amount of hydrogen set, and the standard errors leave that out. The potential feels no long-range field, and nothing keeps a film unpolarised. So a stack's barriers are for the film's middle, between faces whose own can differ by up to 1 eV in the stacks that count. An insulator that is grown on a sheet may meet it quite differently, and its screening of the sheet's gap isn't included."]}, "run_times": ["r²SCAN and HSE06 on the channel in our DFT code, 2 runs (3 to 12 atoms): 24 to 45 s each on 16 vCPUs (AMD EPYC, Intel Xeon).", "melt and quench of the film with PET-MAD, 16 runs (144 atoms): 2,120 to 3,485 s each on 4 vCPUs (AMD EPYC).", "relaxation of the sheet on the film with PET-MAD and D3, 16 runs (180 atoms): 430 to 1,348 s each on 4 vCPUs (AMD EPYC).", "r²SCAN+rVV10 relaxation of the stack in our DFT code, 16 runs (180 atoms): 93 to 253 s each on 16 vCPUs (AMD EPYC, Intel Xeon).", "melt, quench and vibrations of the glass with PET-MAD, on its energy's gradient, 6 runs (110 atoms): 2,086 to 2,393 s each on 4 vCPUs (Intel Xeon).", "r²SCAN relaxation of the glass in our DFT code, 6 runs (110 atoms): 94 to 356 s each on 16 vCPUs (AMD EPYC, Intel Xeon).", "levels of the glass in our DFT code, once with HSE06 and twice with dielectric-dependent PBE0, 6 runs (110 atoms): 266 to 454 s each on 16 vCPUs (AMD EPYC, Intel Xeon)."]}